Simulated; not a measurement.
{"material": "amorphous SiO₂/largely crystalline HfO₂ with an oxide layer of 50% Hg and 50% Sn", "family": "dipole layers between amorphous silica and largely crystalline hafnia", "design": {"dopant": "Hg", "codopant": "Sn", "share": 50}, "added_cations_1e14_per_cm2": {"Hg": 3.63, "Sn": 3.63}, "method": "Learned potentials made this structure. NEP89 quenched the two films, and PET-MAD relaxed them, and then, with every mass set to 25 u, melted the middle of the stack at 5000 K, held it at 3200 K for 4.5 ps, cooled it to 1400 K in 9 ps and then to 100 K, and relaxed it. r²SCAN at 500 eV (PAW, Γ point, dipole correction) then relaxed it for up to 12 steps, towards 0.12 eV/Å. Atoms tagged 0 stayed where the potentials put them, and those tagged 2 moved as one body. The undoped stacks' and crystalline oxides' values were calculated beforehand in the DFT code, with the same PAW files. A threshold shift is the vacuum step of a blank, which is the same stack with a layer of HfO₂, less this stack's.", "check_against_measurements": "This method missed its check: for six elements, differences between mean shifts were 0.32 V off, where 0.25 was allowed and predicting no change gives 0.44. That supports a large change's direction, and not its size. The other quantities are unchecked. No measured shift was compared for Hg. No measured shift was compared for Sn.", "limits": "There is no silicon channel, gate metal or fixed charge, and the layer was put at the interface by hand. The potentials have no explicit long-range electrostatics. PET-MAD's energies favour large dipoles more than r²SCAN's do, so it probably exaggerates differences between layers. The slab's free faces can set its gap. The melt's height is fixed by an assumed volume for each oxide, which the added thickness mostly repeats.", "note": "This is one small glass. Its step scatters from glass to glass by 0.6 to 1.2 V, depending on the layer, so only the mean of many is a prediction. A state's shares are as the DFT code divides it among the atoms, and another division would give other shares.", "zero_of_the_shifts": "The blank only adds HfO₂ to HfO₂, which should shift nothing, yet its vacuum step lies 0.26 ± 0.05 V from that of the stack with no layer, for an unknown cause. So the zero of these shifts is unsure by about that much, and those from the blank were mostly more negative than the measured ones.", "threshold_shift_of_all_cells_V": {"mean": -0.387, "standard_error": 0.074, "cells": 104, "mean_from_the_stack_with_no_layer": -0.126}, "r2SCAN": {"vacuum_step_hafnia_less_silica_eV": -1.294, "slab_gap_eV": 2.634, "highest_filled_state_shares": {"O": 0.91, "Si": 0.0, "Hf": 0.03, "Sn": 0.01, "Hg": 0.06}, "lowest_empty_state_shares": {"O": 0.56, "Si": 0.03, "Hf": 0.03, "Sn": 0.19, "Hg": 0.2}, "threshold_shift_V": -0.299, "largest_force_left_eV_per_angstrom": 0.04, "dopants": {"Hg": {"effective_coordination_number": 2.04, "oxygen_bond_angstrom": 2.012, "share_of_its_oxygens_on_Si": 0.43, "share_of_its_oxygens_on_Hf": 0.29}, "Sn": {"effective_coordination_number": 5.04, "oxygen_bond_angstrom": 2.042, "share_of_its_oxygens_on_Si": 0.19, "share_of_its_oxygens_on_Hf": 0.56}}, "Si_O_Si_bridges": 45, "oxygens_on_one_Si": 6, "O_O_bonds": 0}, "structure_from_the_learned_potentials": {"cell_angstrom": [10.5, 10.5, 29.0], "elements": "O O O Si O O Si O O Si Si Si O O Si Si O Si O Si O Si Si Si O O Si O Si O O O Si Si O O Si O O Si O O Si O O O O O O O O O O Si O Si Si O O Si O O O O O O O O Si O O O O O O O Hf Hf Hf Hf Hf Hf O Hf O Hf O O O O Hf O Hf O O O Hf O O Hf O O O O O O Hf Hf O O O O Hf Hf O O O O O O O O O O Hf O O O O O Hf Hf Hf Hf O Hf O Hf O O O O O Hf Sn O O O O Hg O O O Sn O O O O Hg O Hg Hg Sn Sn", "tags": "10010000100000111011110111110010001010000100001011110011000110000111010121122221211111121222112222112211111121212121211121222121221122221212122111111111111111111111", "positions_angstrom": [[6.204, 3.284, 14.687], [1.394, 6.51, 7.372], [8.62, 4.161, 5.115], [0.471, 6.919, 11.091], [8.257, 10.079, 8.655], [5.277, 7.773, 5.587], [3.845, 8.242, 6.155], [9.301, 0.424, 6.553], [5.348, 8.201, 10.171], [4.896, 7.31, 8.866], [1.675, 0.043, 8.741], [8.517, 4.153, 8.243], [9.757, 8.275, 7.286], [2.667, 0.768, 7.704], [8.313, 10.288, 10.285], [6.867, 2.559, 11.032], [5.455, 2.56, 11.91], [6.628, 7.547, 6.441], [4.154, 6.071, 9.609], [1.402, 1.965, 13.262], [4.075, 1.892, 9.863], [6.464, 9.12, 14.118], [4.367, 3.67, 6.158], [6.508, 7.955, 11.293], [9.815, 10.452, 10.805], [8.18, 5.522, 14.0], [8.226, 5.328, 11.076], [0.61, 8.408, 11.786], [2.022, 5.938, 5.99], [6.277, 7.185, 8.008], [7.733, 8.93, 10.92], [3.202, 4.806, 6.023], [3.911, 0.792, 6.693], [8.727, 9.536, 7.204], [6.443, 2.873, 9.491], [3.847, 7.892, 7.759], [0.712, 10.027, 11.472], [3.892, 2.138, 5.735], [4.679, 3.568, 7.747], [0.535, 7.675, 8.093], [0.061, 2.708, 6.284], [7.784, 3.809, 11.64], [7.195, 4.681, 5.786], [7.486, 8.92, 6.373], [1.434, 8.998, 8.337], [0.747, 5.16, 5.273], [8.158, 6.965, 17.98], [3.81, 9.864, 5.912], [0.026, 7.15, 9.542], [7.536, 1.096, 10.917], [7.064, 6.412, 11.286], [2.885, 2.053, 12.485], [7.202, 4.192, 7.323], [10.064, 4.243, 5.935], [9.709, 5.864, 11.618], [3.452, 5.665, 11.046], [5.148, 2.332, 8.676], [7.341, 6.294, 5.724], [0.371, 0.977, 8.54], [3.883, 2.596, 11.322], [1.879, 10.438, 10.373], [2.702, 7.331, 5.4], [9.688, 4.899, 7.386], [8.979, 2.593, 8.36], [5.714, 4.137, 5.308], [1.932, 6.242, 11.082], [3.348, 4.06, 10.979], [8.376, 5.054, 9.522], [9.943, 1.676, 7.408], [4.281, 6.064, 12.384], [5.21, 1.019, 7.689], [0.922, 0.43, 12.828], [10.068, 0.843, 23.885], [9.877, 5.95, 16.268], [1.375, 9.54, 18.375], [1.318, 3.236, 21.869], [3.071, 4.653, 22.35], [1.318, 1.991, 23.457], [8.324, 7.235, 23.46], [10.057, 5.676, 18.289], [6.57, 4.654, 22.35], [8.513, 2.963, 19.733], [2.943, 4.36, 20.034], [8.282, 8.331, 19.708], [1.377, 6.569, 18.295], [3.079, 0.342, 18.696], [6.54, 9.67, 20.168], [8.33, 8.485, 21.877], [4.928, 4.334, 18.359], [1.32, 5.764, 22.07], [10.071, 9.899, 22.363], [1.322, 8.485, 21.877], [1.316, 2.998, 19.718], [10.105, 4.377, 20.122], [10.074, 8.532, 23.839], [3.07, 8.534, 23.833], [8.319, 1.988, 23.455], [3.068, 3.286, 23.825], [6.642, 7.12, 20.073], [6.546, 5.65, 18.626], [10.069, 3.284, 23.83], [4.819, 0.515, 22.066], [3.136, 9.633, 20.279], [10.034, 9.562, 20.226], [8.305, 9.858, 18.266], [4.763, 9.613, 18.222], [4.871, 8.26, 19.77], [3.293, 5.714, 18.386], [4.821, 5.768, 22.062], [1.47, 1.57, 18.092], [6.567, 3.285, 23.821], [6.717, 5.247, 16.432], [3.068, 9.902, 22.359], [6.41, 0.393, 18.317], [3.074, 6.091, 23.878], [3.375, 5.473, 16.45], [8.322, 0.511, 22.071], [10.444, 0.391, 16.37], [0.821, 3.977, 17.82], [3.136, 7.151, 19.963], [3.069, 0.845, 23.881], [9.355, 3.27, 15.35], [1.317, 0.513, 22.072], [4.817, 3.241, 21.866], [6.569, 9.902, 22.358], [9.226, 2.072, 17.901], [6.571, 6.091, 23.877], [10.183, 1.731, 20.108], [8.325, 3.236, 21.869], [8.322, 5.764, 22.066], [10.153, 0.293, 18.555], [4.84, 2.948, 19.747], [4.818, 1.991, 23.451], [4.822, 7.238, 23.456], [10.07, 6.089, 23.882], [10.071, 4.651, 22.354], [8.224, 4.3, 18.175], [1.321, 7.236, 23.461], [6.635, 4.349, 20.25], [6.572, 8.533, 23.83], [3.013, 1.829, 20.095], [4.82, 8.49, 21.874], [6.567, 0.845, 23.879], [1.313, 8.086, 19.768], [0.378, 2.417, 16.504], [0.292, 3.074, 12.781], [6.934, 1.521, 16.694], [4.952, 6.881, 18.238], [9.96, 7.102, 19.799], [2.087, 5.825, 15.067], [4.659, 1.576, 18.237], [6.045, 8.266, 12.799], [7.096, 8.176, 15.301], [8.078, 6.569, 15.774], [6.752, 1.868, 19.651], [7.622, 10.2, 13.68], [0.748, 6.0, 13.646], [5.145, 9.892, 14.675], [5.474, 1.37, 14.589], [1.596, 2.206, 14.87], [5.345, 4.822, 13.602], [9.036, 0.015, 15.029], [9.91, 4.587, 13.777], [7.523, 3.366, 16.328]]}, "structure_after_r2SCAN": {"cell_angstrom": [10.5, 10.5, 29.0], "elements": "O O O Si O O Si O O Si Si Si O O Si Si O Si O Si O Si Si Si O O Si O Si O O O Si Si O O Si O O Si O O Si O O O O O O O O O O Si O Si Si O O Si O O O O O O O O Si O O O O O O O Hf Hf Hf Hf Hf Hf O Hf O Hf O O O O Hf O Hf O O O Hf O O Hf O O O O O O Hf Hf O O O O Hf Hf O O O O O O O O O O Hf O O O O O Hf Hf Hf Hf O Hf O Hf O O O O O Hf Sn O O O O Hg O O O Sn O O O O Hg O Hg Hg Sn Sn", "tags": "10010000100000111011110111110010001010000100001011110011000110000111010121122221211111121222112222112211111121212121211121222121221122221212122111111111111111111111", "positions_angstrom": [[6.308, 3.154, 14.485], [1.394, 6.51, 7.372], [8.62, 4.161, 5.115], [0.546, 6.878, 11.067], [8.257, 10.079, 8.655], [5.277, 7.773, 5.587], [3.845, 8.242, 6.155], [9.301, 0.424, 6.553], [5.337, 8.175, 10.188], [4.896, 7.31, 8.866], [1.675, 0.043, 8.741], [8.517, 4.153, 8.243], [9.757, 8.275, 7.286], [2.667, 0.768, 7.704], [8.336, 10.234, 10.277], [6.94, 2.523, 10.989], [5.532, 2.512, 11.857], [6.628, 7.547, 6.441], [4.243, 6.008, 9.577], [1.554, 1.923, 13.109], [4.088, 1.862, 9.825], [6.584, 9.028, 14.068], [4.367, 3.67, 6.158], [6.528, 7.896, 11.274], [9.846, 10.355, 10.779], [8.393, 5.422, 13.752], [8.285, 5.29, 11.091], [0.705, 8.371, 11.763], [2.022, 5.938, 5.99], [6.277, 7.185, 8.008], [7.742, 8.876, 10.891], [3.202, 4.806, 6.023], [3.911, 0.792, 6.693], [8.727, 9.536, 7.204], [6.466, 2.84, 9.465], [3.847, 7.892, 7.759], [0.758, 9.979, 11.434], [3.892, 2.138, 5.735], [4.679, 3.568, 7.747], [0.535, 7.675, 8.093], [0.061, 2.708, 6.284], [7.86, 3.75, 11.591], [7.195, 4.681, 5.786], [7.486, 8.92, 6.373], [1.434, 8.998, 8.337], [0.747, 5.16, 5.273], [8.573, 6.711, 17.603], [3.81, 9.864, 5.912], [0.04, 7.158, 9.539], [7.59, 1.055, 10.897], [7.101, 6.365, 11.29], [3.026, 1.887, 12.378], [7.202, 4.192, 7.323], [10.064, 4.243, 5.935], [9.797, 5.817, 11.547], [3.511, 5.623, 10.998], [5.148, 2.332, 8.676], [7.341, 6.294, 5.724], [0.371, 0.977, 8.54], [3.977, 2.552, 11.277], [1.915, 10.438, 10.357], [2.702, 7.331, 5.4], [9.688, 4.899, 7.386], [8.979, 2.593, 8.36], [5.714, 4.137, 5.308], [2.011, 6.217, 10.932], [3.415, 4.016, 11.004], [8.373, 5.053, 9.519], [9.943, 1.676, 7.408], [4.308, 6.034, 12.357], [5.21, 1.019, 7.689], [0.949, 0.421, 12.763], [10.481, 0.526, 23.483], [10.146, 5.611, 15.83], [1.778, 9.239, 17.97], [1.732, 2.919, 21.467], [3.484, 4.336, 21.948], [1.731, 1.674, 23.055], [8.737, 6.918, 23.058], [10.458, 5.382, 17.91], [6.984, 4.338, 21.948], [8.894, 2.664, 19.354], [3.35, 4.051, 19.605], [8.685, 8.054, 19.325], [1.761, 6.292, 17.854], [3.474, 0.047, 18.295], [6.947, 9.373, 19.763], [8.743, 8.168, 21.476], [5.328, 4.037, 17.945], [1.733, 5.447, 21.668], [10.484, 9.583, 21.961], [1.735, 8.168, 21.475], [1.716, 2.688, 19.347], [10.493, 4.085, 19.715], [10.487, 8.215, 23.438], [3.483, 8.217, 23.431], [8.733, 1.672, 23.053], [3.481, 2.969, 23.423], [7.049, 6.833, 19.692], [6.928, 5.366, 18.28], [10.482, 2.968, 23.428], [5.232, 0.198, 21.664], [3.531, 9.313, 19.868], [10.452, 9.247, 19.825], [8.707, 9.581, 17.879], [5.17, 9.328, 17.846], [5.262, 7.969, 19.374], [3.692, 5.423, 17.948], [5.235, 5.451, 21.66], [1.844, 1.287, 17.726], [6.98, 2.968, 23.419], [7.023, 5.079, 16.13], [3.481, 9.585, 21.957], [6.807, 0.108, 17.919], [3.488, 5.774, 23.476], [3.781, 5.275, 15.975], [8.735, 0.195, 21.669], [10.787, 0.143, 15.994], [1.205, 3.716, 17.453], [3.524, 6.828, 19.536], [3.482, 0.528, 23.479], [9.587, 3.042, 15.042], [1.73, 0.196, 21.67], [5.23, 2.925, 21.465], [6.982, 9.586, 21.956], [9.608, 1.78, 17.578], [6.984, 5.775, 23.476], [10.585, 1.429, 19.752], [8.738, 2.919, 21.467], [8.735, 5.448, 21.664], [10.566, -0.008, 18.179], [5.222, 2.647, 19.341], [5.231, 1.674, 23.049], [5.236, 6.921, 23.054], [10.483, 5.773, 23.48], [10.484, 4.334, 21.953], [8.585, 4.018, 17.787], [1.734, 6.92, 23.059], [7.028, 4.035, 19.856], [6.986, 8.217, 23.428], [3.42, 1.51, 19.708], [5.234, 8.173, 21.472], [6.98, 0.528, 23.477], [1.717, 7.784, 19.362], [0.634, 2.18, 16.215], [0.563, 3.131, 12.646], [7.322, 1.31, 16.334], [5.344, 6.591, 17.851], [10.36, 6.794, 19.408], [2.424, 5.823, 14.696], [5.042, 1.295, 17.821], [6.056, 8.203, 12.779], [7.318, 8.068, 15.18], [8.337, 6.444, 15.505], [7.134, 1.57, 19.255], [7.696, 10.114, 13.561], [0.949, 6.096, 13.409], [5.305, 9.774, 14.74], [5.553, 1.253, 14.485], [1.882, 2.163, 14.683], [5.375, 4.747, 13.547], [9.246, -0.146, 14.774], [10.202, 4.606, 13.727], [7.767, 3.189, 15.955]]}, "run_times": ["melt and quench of 2 cells with the learned potential PET-MAD, 64 runs (164 atoms): 2,399 to 5,592 s each on 4 vCPUs (AMD EPYC, Intel Xeon).", "r²SCAN relaxation, 123 runs (164 atoms): 128 to 1,615 s each on 16 vCPUs (AMD EPYC, Intel Xeon).", "HSE06 single point, 4 runs (164 atoms): 412 to 1,012 s each on 16 vCPUs (AMD EPYC, Intel Xeon)."]}